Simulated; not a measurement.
{"formula": "MgHfO3", "space_group": "Pnma", "property": "relaxed structure and formation energy", "method": {"name": "r²SCAN", "program": "dft", "known_error": "On oxides and halides in our tests, it missed measured formation enthalpies by 0.07 eV per atom and volumes by 1% on average. Its competing phases and elements may have used any of our builds. Put on one zero, their energies agreed within 0.13 meV per atom in nine of ten, but about one magnetic run in fifty ended in another state."}, "notes": ["A learned potential took the relaxation's first steps, and DFT finished it. No distortion of lower symmetry was looked for, except any that an order of spins or orbitals brings, so the crystal may be unstable against one.", "The values with spin–orbit coupling rest on a further run, with no atom moved. All the others leave it out.", "The hull is built from a list of measured and predicted phases of these elements, in the same method. Most of those were relaxed by a learned potential and then loosely by DFT, which in a few left the potential's cell as it was.", "In our tests the cohesive energies of 22 transition metals missed by 0.4 eV per atom on average, and a compound carries its elements' errors in proportion.", "A label such as O1 counts that element's sites, in the structure's order.", "The formation energy is relative to hcp Mg, hcp Hf and O₂ molecules.", "The gap in r²SCAN is typically 20 to 30% too narrow, by our tests."], "structure": {"cell": {"a": 5.463, "b": 7.788, "c": 5.299}, "sites": [["Mg", "4c", 0.0385, 0.25, 0.4973], ["Hf", "4a", 0, 0, 0], ["O", "4c", 0.4188, 0.25, 0.3683], ["O", "8d", 0.1745, 0.5705, 0.3308]], "relaxed_in": "r²SCAN", "before_relaxation": {"source": "a guess, made by putting other elements into another crystal's structure, and relaxing or resizing it with learned potentials", "space_group": "Pnma", "cell": {"a": 5.465, "b": 7.753, "c": 5.299}, "sites": [["Mg", "4c", 0.0396, 0.25, 0.4963], ["Hf", "4a", 0, 0, 0], ["O", "4c", 0.4169, 0.25, 0.3678], ["O", "8d", 0.1743, 0.5704, 0.3306]]}}, "values": {"formation_energy_eV_per_atom": -3.362, "energy_above_hull_meV_per_atom": 108, "cohesive_energy_eV_per_atom": 6.68, "band_gap_eV": 5.18, "gap_is_direct": true, "least_direct_gap_eV": 5.18, "density_g_per_cm3": 7.39, "volume_Å3_per_atom": 11.27, "magnetic_order": "none", "formation_energy_with_spin_orbit_eV_per_atom": -3.36, "band_gap_with_spin_orbit_eV": 5.14, "least_direct_gap_with_spin_orbit_eV": 5.14, "dimensions_of_bonding": 3, "is_polar": false, "nearest_neighbours_Å": {"Mg–O": 2.03, "Hf–O": 2.07}, "neighbours": {"Mg": "8 O (4 at 2.03 to 2.19 and 4 at 2.74 to 2.75 Å)", "Hf": "6 O (4 at 2.07 and 2 at 2.12 Å) [HfO₆ octahedron, angles 85 to 95°]", "O1": "2 Mg at 2.04 and 2.19 Å and 2 Hf at 2.12 Å", "O2": "3 Mg (1 at 2.03, 1 at 2.74 and 1 at 2.75 Å) and 2 Hf at 2.07 Å"}, "shortest_distances_of_other_pairs_Å": {"Mg–Hf": 3.19, "Mg–Mg": 3.79, "Hf–Hf": 3.81}, "lowest_mixture_of_other_formulas": [{"formula": "HfO2", "space_group": "P2_1/c", "share_of_atoms": 0.6, "formation_energy_eV_per_atom": -3.802, "structure_is_from": "the Materials Project"}, {"formula": "MgO", "space_group": "Fm-3m", "share_of_atoms": 0.4, "formation_energy_eV_per_atom": -2.973, "structure_is_from": "the Materials Project"}], "energy_above_that_mixture_meV_per_atom": 108}, "notes_on_the_results": {"notes": ["Through its 8 O, Mg shares faces with 2 Hf, edges with 4 Mg and 4 Hf, and corners with 6 Mg and 2 Hf. Through its 6 O, Hf shares faces with 2 Mg, edges with 4 Mg, and corners with 2 Mg and 6 Hf (Hf–O–Hf 134°).", "Another structure of this formula, one from Alexandria in space group R3c, lies 76 meV per atom below the crystal. That structure has a formation energy of −3.438 eV per atom and 11.4 Å³ per atom, and is listed with 10 atoms in its primitive cell. On its own mesh of k-points, that structure's gap is 5.9 eV in r²SCAN.", "The relaxed crystal is itself among the listed phases, one built by analogy with a form of SrHfO₃.", "No moments survive from a start with parallel spins.", "The band gap is direct, at Γ."]}, "run_times": {"relaxation_and_ground_state": ["The learned potential PET-MAD, first guess at the structure, which DFT may not use (20 atoms): 11 s on 4 vCPUs (Intel Xeon).", "r²SCAN single point, 3 runs (20 atoms): from 9 s (24 k-points) to 28 s (200 k-points) on 4 vCPUs (AMD EPYC), summing to 55 s.", "r²SCAN relaxation (20 atoms, 36 k-points, 5 steps): 15 s on 4 vCPUs (AMD EPYC).", "r²SCAN single point with band energies (20 atoms, 36 k-points, bands at 72 k-points): 9 s on 16 vCPUs (AMD EPYC).", "r²SCAN single point with band energies (20 atoms, 36 k-points, bands at 25 k-points): 14 s on 4 vCPUs (AMD EPYC).", "r²SCAN+SOC single point with band energies (20 atoms, 24 k-points, bands at 13 k-points): 16 s on 16 vCPUs (AMD EPYC).", "Together these used 13 vCPU-minutes."]}}